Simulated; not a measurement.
{"formula": "Na3I2Cl", "space_group": "Immm", "property": "relaxed structure and formation energy", "method": {"name": "r²SCAN+rVV10", "program": "dft"}, "notes": ["A learned potential took the relaxation's first steps, and DFT finished it. No distortion of lower symmetry was looked for, except any that an order of spins or orbitals brings, so the crystal may be unstable against one.", "The values with spin–orbit coupling rest on a further run, with no atom moved. All the others leave it out.", "The hull is built from a list of measured and predicted phases of these elements, in the same method. Most of those were relaxed by a learned potential and then loosely by DFT, which in a few left the potential's cell as it was.", "A label such as Na1 counts that element's sites, in the structure's order.", "The formation energy is relative to bcc Na, solid I₂ and Cl₂ molecules.", "Our list of phases has no other structure of this formula, so none was compared.", "The gap of a halide in r²SCAN+rVV10 is typically 25 to 35% too narrow, by our tests.", "With spin–orbit coupling a gap in r²SCAN+rVV10 is usually too narrow, so it needn't be nearer the real one than the gap without."], "values": {"formation_energy_eV_per_atom": -1.664, "energy_above_hull_meV_per_atom": 33, "cohesive_energy_eV_per_atom": 2.93, "band_gap_eV": 4.26, "gap_is_direct": false, "least_direct_gap_eV": 4.29, "density_g_per_cm3": 3.41, "volume_Å3_per_atom": 29.06, "magnetic_order": "none", "formation_energy_with_spin_orbit_eV_per_atom": -1.654, "band_gap_with_spin_orbit_eV": 4.1, "least_direct_gap_with_spin_orbit_eV": 4.1, "dimensions_of_bonding": 3, "is_polar": false, "nearest_neighbours_Å": {"Na–Cl": 2.86, "Na–I": 3.09}, "neighbours": {"Na1": "2 Cl at 3.09 Å and 4 I at 3.09 Å [NaCl₂I₄ octahedron]", "Na2": "2 Cl at 2.86 Å and 4 I (2 at 3.11 and 2 at 3.25 Å) [NaCl₂I₄ octahedron, angles 83 to 98°]", "I": "6 Na (2 at 3.09, 2 at 3.11 and 2 at 3.25 Å)", "Cl": "6 Na (4 at 2.86 and 2 at 3.09 Å)"}, "shortest_distances_of_other_pairs_Å": {"Na–Na": 3.76}, "lowest_mixture_of_other_formulas": [{"formula": "NaI", "space_group": "Fm-3m", "share_of_atoms": 0.667, "formation_energy_eV_per_atom": -1.472, "structure_is_from": "the Materials Project"}, {"formula": "NaCl", "space_group": "Fm-3m", "share_of_atoms": 0.333, "formation_energy_eV_per_atom": -2.147, "structure_is_from": "the Materials Project"}], "energy_above_that_mixture_meV_per_atom": 33}, "structure": {"cell": {"a": 4.312, "b": 6.188, "c": 13.069}, "sites": [["Na", "2a", 0, 0, 0], ["Na", "4i", 0, 0, 0.356], ["I", "4j", 0.5, 0, 0.1699], ["Cl", "2d", 0.5, 0, 0.5]], "relaxed_in": "r²SCAN+rVV10", "before_relaxation": {"source": "a calculated one from the Alexandria database", "space_group": "Immm", "cell": {"a": 4.387, "b": 6.32, "c": 13.355}, "sites": [["Na", "2a", 0, 0, 0], ["Na", "4i", 0, 0, 0.3559], ["I", "4j", 0.5, 0, 0.1692], ["Cl", "2d", 0.5, 0, 0.5]]}}, "notes_on_the_results": {"notes": ["Through its 4 I and 2 Cl, each Na shares edges with 12 Na, and corners with 6 Na (Na–Cl/I–Na 168 to 180°).", "The relaxed crystal is itself among the listed phases, one from Alexandria.", "No moments survive from a start with parallel spins.", "The band gap is indirect, from the zone-boundary point k = (0, 0, 1) to Γ. The least direct gap lies at Γ. Here k is in the reciprocal axes of the conventional cell."], "on_the_method": {"known_error": "On compounds with a large volume per atom in our tests, it missed measured formation enthalpies by 0.06 eV per atom and volumes by 1.7% on average. Its competing phases and elements may have used any of our builds. Put on one zero, their energies agreed within 0.13 meV per atom in nine of ten, but about one magnetic run in fifty ended in another state."}}, "run_times": {"relaxation_and_ground_state": ["The learned potential PET-MAD, first guess at the structure, which DFT may not use (6 atoms): 15 s on 4 vCPUs (AMD EPYC).", "r²SCAN+rVV10 single point, 3 runs (6 atoms): from 6 s (48 k-points) to 10 s (48 k-points, spin-polarised) on 4 vCPUs (Intel Xeon), summing to 24 s.", "r²SCAN+rVV10 relaxation (6 atoms, 48 k-points, 4 steps): 11 s on 4 vCPUs (Intel Xeon).", "r²SCAN+rVV10 single point with band energies, 2 runs (6 atoms, 48 k-points): 7 s (bands at 8 k-points) and 12 s (bands at 78 k-points) on 4 vCPUs (Intel Xeon).", "r²SCAN+rVV10+SOC single point with band energies (6 atoms, 48 k-points, bands at 9 k-points): 13 s on 4 vCPUs (Intel Xeon).", "r²SCAN+rVV10+SOC single point with band energies (6 atoms, 48 k-points, with a search for the band edges over many further k-points): 10 s on 16 vCPUs (Intel Xeon).", "Together these used 8.1 vCPU-minutes."]}}